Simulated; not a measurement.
{"formula": "C4H8N6", "space_group": "P2_1/c", "property": "Bader charges", "method": {"name": "r²SCAN+rVV10, with Bader's analysis of the density", "program": "our DFT code", "known_error": "In our tests on over 100 crystals, our DFT code's and VASP's mean charges of an element differed by 0.01 e in the median, and by about 0.3 e at most, in perchlorates, where our DFT code's match a calculation with all the electrons."}, "notes": ["Sites are numbered by element in the order of the structure's list, and are given only where an element's atoms differ by 0.05 e or more.", "A Bader charge is not an oxidation state: in a salt it's usually smaller, and in an alloy it also counts how the atoms share the space.", "Our own script averages the atoms' charges, and gives any maximum of the density on a bond between two like atoms of a non-metal or metalloid to those atoms.", "The remaining notes are on the crystal's structure and ground state.", "In a crystal of molecules, the gap in r²SCAN+rVV10 was typically 35 to 45% narrower than by G₀W₀ in our tests."], "values": {"mean_charges_e": {"C": 0.57, "H": 0.17, "N": -0.61}, "charges_of_unlike_sites_e": {"C1": -0.04, "C2": -0.03, "C3": 0.7, "C4": 1.66, "H1": 0.06, "H2": 0.03, "H3": 0.07, "H4": 0.04, "H5": 0.07, "H6": 0.08, "H7": 0.51, "H8": 0.51, "N1": -0.8, "N2": -0.11, "N3": -0.52, "N4": -0.12, "N5": -0.74, "N6": -1.35}, "mean_basin_volumes_Å3": {"C": 8.3, "H": 5.5, "N": 13.3}}, "structure": {"cell": {"a": 7.276, "b": 7.425, "c": 11.811, "beta": 98.54}, "sites": [["C", "4e", 0.114, 0.2414, 0.059], ["C", "4e", 0.1212, 0.1679, 0.2699], ["C", "4e", 0.1669, 0.1136, 0.156], ["C", "4e", 0.376, 0.727, 0.053], ["H", "4e", 0.0291, 0.6873, 0.2357], ["H", "4e", 0.0215, 0.1551, 0.584], ["H", "4e", 0.0497, 0.173, 0.9818], ["H", "4e", 0.1697, 0.0677, 0.3348], ["H", "4e", 0.1855, 0.2021, 0.7954], ["H", "4e", 0.239, 0.1937, 0.5373], ["H", "4e", 0.3856, 0.6518, 0.2211], ["H", "4e", 0.4812, 0.5009, 0.1287], ["N", "4e", 0.2512, 0.5387, 0.6542], ["N", "4e", 0.2867, 0.5325, 0.4477], ["N", "4e", 0.3007, 0.6058, 0.5557], ["N", "4e", 0.3499, 0.6532, 0.3861], ["N", "4e", 0.4059, 0.6963, 0.9457], ["N", "4e", 0.4099, 0.6159, 0.1414]], "relaxed_in": "r²SCAN+rVV10", "starting_structure": "a measured one from the Crystallography Open Database"}, "ground_state": {"method": "r²SCAN+rVV10", "program": "our DFT code", "energy_above_hull_meV_per_atom": 265, "magnetic_order": "none"}, "run_times": {"this_property": ["Our DFT code, r²SCAN+rVV10 single point with Bader charges (72 atoms, 60 k-points): 60 s on 16 vCPUs (Intel Xeon)."]}}